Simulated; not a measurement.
{"formula": "KClO4", "space_group": "Pnma", "property": "relaxed structure and ground state", "method": {"name": "PBE+D3", "program": "dft", "in_general": "The crystal is relaxed with density functional theory in a plane-wave PAW code, using PBE+D3, with spin. That is PBE, a GGA functional, with the D3(BJ) correction for dispersion forces. DFT starts from a learned potential's guess (PET-MAD or PET-OMat) where that lies near the starting structure, and from the starting structure too where the guess goes far. A few collinear magnetic orders are tried wherever a moment survives, and the relaxation keeps the starting symmetry unless such an order lowers it. All this is at 0 K, for perfectly ordered crystals, without zero-point energy, spin–orbit coupling or a Hubbard U."}, "values": {"volume_Å3_per_atom": 15.36, "density_g_per_cm3": 2.5, "formation_energy_eV_per_atom": -0.727, "band_gap_eV": 5.72, "least_direct_gap_eV": 5.75, "magnetic_order": "none"}, "structure": {"cell": {"a": 8.866, "b": 5.698, "c": 7.296}, "sites": [["K", "4c", 0.1801, 0.25, 0.1614], ["Cl", "4c", 0.0693, 0.25, 0.6881], ["O", "4c", 0.1941, 0.25, 0.5569], ["O", "4c", 0.4251, 0.25, 0.9069], ["O", "8d", 0.0807, 0.0406, 0.8052]], "relaxed_in": "PBE+D3", "starting_structure": "a measured one from the Crystallography Open Database", "before_relaxation": {"space_group": "Pnma", "cell": {"a": 8.768, "b": 5.624, "c": 7.204}, "sites": [["K", "4c", 0.1804, 0.25, 0.1614], ["Cl", "4c", 0.0695, 0.25, 0.6884], ["O", "4c", 0.194, 0.25, 0.5571], ["O", "4c", 0.4254, 0.25, 0.9061], ["O", "8d", 0.0809, 0.0406, 0.8056]]}}, "measured": ["Measured at 120 K: a = 8.768 Å, b = 5.624 Å and c = 7.204 Å (Marabello et al., Acta Crystallographica A, 2004; COD 9011079). The relaxed volume is 3.8% larger. In the measured cell, the relaxed fractional coordinates put every atom within 0.01 Å of its measured place."], "notes_on_the_results": {"notes": ["Relaxed KClO₄: space group Pnma, 24 atoms in the primitive cell, 15.36 Å³ per atom, 2.50 g/cm³", "Neighbours: K has 10 O at 2.85 to 3.15 Å [2 more O at 3.49 Å]. Cl has 4 O (1 at 1.45, 1 at 1.46 and 2 at 1.47 Å). O1 has 1 Cl at 1.46 Å and 3 K (1 at 2.89 and 2 at 3.15 Å). O2 has 1 Cl at 1.45 Å and 1 K at 2.86 Å. O3 has 1 Cl at 1.47 Å and 3 K (1 at 2.85, 1 at 2.89 and 1 at 2.99 Å).", "Formation energy: −0.727 eV per atom, from bcc K (space group Im-3m), Cl₂ molecules and O₂ molecules.", "Magnetism: no moments survive from a start with parallel spins.", "Band gap (PBE+D3): 5.72 eV, indirect, from a point near k = (0, 0, 0.33) to Γ. At their nearest, the two edges' k-points lie 0.29 Å⁻¹ apart. The least direct gap is 5.75 eV, at Γ. Here k is in the reciprocal axes of the conventional cell."]}, "run_times": {"this_calculation": ["PBE+D3 single point, 2 runs (24 atoms): 10 s (24 k-points, spin-polarised) and 16 s (120 k-points) on 4 vCPUs (AMD EPYC).", "PBE+D3 relaxation (24 atoms, 24 k-points, 7 steps): 13 s on 4 vCPUs (AMD EPYC).", "PBE+D3 single point with band energies (24 atoms, 24 k-points, bands at 53 k-points): 6 s on 16 vCPUs (AMD EPYC).", "PBE+D3 single point with band energies (24 atoms, 24 k-points, bands at 15 k-points): 14 s on 4 vCPUs (Intel Xeon).", "s-dftd3, D3 dispersion energies at several volumes (24 atoms): 1 s on 4 vCPUs (Intel Xeon).", "Together these used 5.2 vCPU-minutes."]}}